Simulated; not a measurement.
{"formula": "LiBaUTe3", "space_group": "Cmcm", "property": "band gap", "method": {"name": "HSE06, without phonons or spin–orbit coupling", "program": "dft", "known_error": "We have no test on such magnets, and in our tests on four magnetic dioxides of actinides HSE06 missed the measured gap by 0.3 eV on average."}, "notes": ["The least direct gap is taken within one spin.", "HSE06 with spin–orbit coupling isn't set up here for magnets.", "Spin–orbit coupling, which is left out, splits a partly filled f shell, and may change this gap markedly.", "Coordinates of k are in the reciprocal axes of the conventional cell.", "The remaining notes are on the crystal's structure and ground state.", "A partly filled 5f shell has several states in r²SCAN, and a calculation can end in one that is up to 0.1 eV per atom above the lowest, with another gap and another ranking of the magnetic orders. In our tests, r²SCAN's volumes for metals with moments on uranium ran from 4% too small to 7% too large.", "DFT can miss strong correlation in the 5f bands of uranium, so the real states at the Fermi level may be quite different.", "r²SCAN+rVV10 can give a metal moments that are too large, or that the real one lacks, and can choose the wrong order."], "caution": "The crystal's structure or ground state is in some doubt; see the notes after the results.", "structure": {"cell": {"a": 4.599, "b": 14.899, "c": 11.704}, "sites": [["Li", "4c", 0, 0.4727, 0.25], ["Ba", "4c", 0, 0.7506, 0.25], ["U", "4a", 0, 0, 0], ["Te", "4c", 0, 0.0759, 0.25], ["Te", "8f", 0, 0.3611, 0.0623]], "relaxed_in": "r²SCAN+rVV10", "starting_structure": "a calculated one from the Open Quantum Materials Database"}, "values": {"band_gap_eV": 0.23, "gap_type": "indirect", "valence_top_at": "Γ", "conduction_bottom_at": "zone-boundary point k = (0, 1, 0)", "least_direct_gap_eV": 0.51, "least_direct_gap_at": "zone-boundary point k = (0, 1, 0)", "band_gap_with_spin_orbit_eV": null}, "ground_state": {"method": "r²SCAN+rVV10", "program": "dft", "energy_above_hull_meV_per_atom": 0, "band_gap_eV": 0.0, "band_gap_with_spin_orbit_eV": 0.0, "magnetic_order": "ferromagnetic", "kind_of_order_is_decided_in_this_method": false}, "notes_on_the_results": {"notes": ["Both edges belong to the majority spin.", "HSE06 was started in more than one way, since it can stay in whichever state of an open shell it begins with.", "The run that is given began from a filling of the orbitals that a search in PBEsol+U had found, with a U on the d or f orbitals in its semilocal first stage alone.", "It ends 0.5 meV per atom below the state that HSE06 reaches from r²SCAN+rVV10's moments alone, on the same structure.", "Another state of the electrons lies only 0.5 meV per atom above this one in HSE06, and has a gap of about 0.8 eV, so the result hangs on a very small difference in energy.", "The remaining notes are on the crystal's structure and ground state.", "The ground state's moments on uranium are the spins alone, without the orbital moments that spin–orbit coupling brings. The real moments on uranium, and their order, may be quite different, and in many such metals they vanish.", "The magnetic order is undecided, since the lowest states are too close to rank with confidence.", "The ground state's bands, in r²SCAN+rVV10, touch or overlap only slightly, and that functional can close a real gap."]}, "run_times": {"this_property": ["HSE06 single point with band energies, 3 runs (12 atoms, 48 k-points, spin-polarised): from 12 min (bands at 5 k-points) to 27 min (bands at 4 k-points) on 32 vCPUs (Intel Xeon), summing to 62 min.", "PBEsol+U single point, 2 runs (12 atoms, 10 k-points, spin-polarised): 29 s to 7.4 min each on 4 vCPUs (Intel Xeon).", "PBEsol+U search for the lowest filling of the orbitals (12 atoms, 10 k-points, spin-polarised, light settings): 4.9 min on 4 vCPUs (Intel Xeon).", "Together these used 34 vCPU-hours."]}}